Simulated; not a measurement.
{"formula": "KMnF3", "space_group": "Pm-3m", "property": "the elastic constants, and the bulk, shear and Young's moduli", "method": {"name": "small strains, starting from the crystal as relaxed in revPBE", "program": "our DFT code", "run_in": "revPBE", "as_run": ["Our DFT code strained the relaxed crystal, in revPBE."], "in_general": "The cell is strained slightly along each independent direction, its atoms are relaxed, and the elastic constants are read from the stresses, in the ground state's own method and magnetic order. The moduli are Hill's means for a dense polycrystal at 0 K. They say how a perfect crystal gives at first, and nothing of when it yields or breaks. Our DFT code, VASP or ABINIT gives the forces and stresses, and our own scripts fit the constants to them. Outside our DFT code they also relax the atoms, and they correct VASP's stress for its cutoff."}, "notes": ["Our DFT code strained the relaxed crystal, in revPBE."], "structure": {"cell": {"a": 4.318}, "sites": [["K", "1a", 0, 0, 0], ["Mn", "1b", 0.5, 0.5, 0.5], ["F", "3c", 0, 0.5, 0.5]], "relaxed_in": "revPBE", "starting_structure": "a measured one from the Crystallography Open Database"}, "values": {"bulk_modulus_in_GPa": 52, "shear_modulus_in_GPa": 24, "Young's_modulus_in_GPa": 63}, "notes_on_the_results": {"notes": ["Elastic constants in GPa (atoms relaxed under strains of about 1%): C₁₁ = 85.7, C₁₂ = 34.7, C₄₄ = 23.2.", "A polycrystal, by Hill's mean: bulk modulus 51.7 GPa, shear modulus 24.1 GPa, Young's modulus 62.6 GPa, Poisson's ratio 0.30."]}, "run_times": {"this_calculation": ["Our DFT code, revPBE relaxation in a fixed cell for the elastic constants (10 atoms, 5×5×5 k-mesh, spin-polarised, 1 step): 22 s on 16 vCPUs (Intel Xeon).", "Our DFT code, revPBE relaxation in a fixed cell for the elastic constants, 2 runs (10 atoms, 5×5×5 k-mesh, spin-polarised, 1 step): 4 to 6 s each on 4 vCPUs (AMD EPYC).", "Together these used 6.5 vCPU-minutes."]}}